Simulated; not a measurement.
{"formula": "MnZn2Ga", "space_group": "I4/mmm", "property": "orbital make-up of the electronic states", "method": {"name": "r²SCAN, with Löwdin's projections of the states", "program": "our DFT code", "known_error": "In our tests on 61 crystals, our DFT code and VASP agreed within 0.05 eV on a centre and 1 point on a share nine times in ten, but another choice of orbitals often changes a share by 10 to 60% of itself, and typically moves a centre by 0.1 eV, or by 0.3 for an early metal's d and 0.7 for a metal's p."}, "notes": ["Our DFT code projects the states on free atoms' orbitals, made orthogonal by Löwdin's method, and our own script averages over energy, so counts and shares are approximate.", "A shell's centre is the mean energy of the middle 80% of its filled states, over all its element's atoms, and its marks are the means around their 10% and 90% points. Its count includes its share of the bonds, so a formally empty shell has one too.", "In our tests against measurement (in arXiv:1505.05245 and arXiv:2007.11150), r²SCAN put the d states of Zn and Cd 1.6 to 3.2 eV too high.", "Energies are from the Fermi level, and states are counted down to −12 eV, or −17 for Zn 3d, Ga 4s and Ga 4p. A shell may have gaps between its marks, so its centre is a mean and needn't be a level. Weight in a distant band can pull a mark far out, and the centre too.", "Densities of states are of both spins, and are converged to about 5%, except beside narrow peaks and in dips. Those at the Fermi level are averaged over about 0.1 eV, so beside a steep edge they take in its tail.", "The rest of the states lies in shells that aren't named, such as most elements' outer s, or in no orbital, as between the atoms. Most metals' empty p shells aren't projected on, so their neighbours' counts and shares take in part of that weight.", "The remaining notes are on the crystal's structure and ground state.", "r²SCAN can give a metal moments that are too large, or that the real one lacks, and can choose the wrong order."], "structure": {"cell": {"a": 3.736, "c": 8.211}, "sites": [["Mn", "2a", 0, 0, 0], ["Zn", "4d", 0, 0.5, 0.25], ["Ga", "2b", 0, 0, 0.5]], "relaxed_in": "r²SCAN", "starting_structure": "a calculated one from the Alexandria database"}, "values": {"filled_shells": {"Mn 3d": {"electrons_per_atom": 5.8, "centre_eV": -2.78, "lower_mark_eV": -4.4, "upper_mark_eV": -0.9}, "Zn 3d": {"electrons_per_atom": 10.0, "centre_eV": -7.66, "lower_mark_eV": -8.2, "upper_mark_eV": -7.2}, "Ga 4s": {"electrons_per_atom": 1.5, "centre_eV": -6.87, "lower_mark_eV": -9.8, "upper_mark_eV": -1.8}, "Ga 4p": {"electrons_per_atom": 3.1, "centre_eV": -3.86, "lower_mark_eV": -8.0, "upper_mark_eV": -0.8}}, "states_at_the_fermi_level_per_eV_per_atom": 0.41, "mean_states_per_eV_per_atom_in_ranges_from_the_fermi_level": {"−1.5 to 0 eV": 0.44, "−0.3 to 0 eV": 0.41, "0 to 0.3 eV": 0.4, "0 to 1.5 eV": 0.33}, "shares_at_the_fermi_level_percent": {"Mn 3d": 44, "Ga 4p": 15, "Ga 4s": 4, "Zn 3d": 1, "the rest": 36}, "states_at_the_fermi_level_per_eV_per_atom_of_its_element": {"Mn 3d": 0.71, "Zn 3d": 0.012, "Ga 4s": 0.064, "Ga 4p": 0.25}}, "ground_state": {"method": "r²SCAN", "program": "our DFT code", "energy_above_hull_meV_per_atom": 42, "magnetic_order": "antiferromagnetic"}, "notes_on_the_results": {"notes": ["Within 1.5 eV of the Fermi level the density of states, per eV and atom and averaged over about 0.1 eV, is highest (0.50) at −0.70 eV. Within 1.5 eV of the Fermi level it is lowest (0.24) at +1.40 eV.", "The remaining notes are on the crystal's structure and ground state.", "The crystal lies 42 meV per atom above another structure of this formula, one from Alexandria in space group P4/mmm."]}, "run_times": {"this_property": ["Our DFT code, r²SCAN single point with density of states (8 atoms, 500 k-points, 2,592-point k-mesh for the density of states, spin-polarised): 17 s on 16 vCPUs (Intel Xeon)."]}}